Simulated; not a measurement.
{"formula": "CrV2Se4S2", "space_group": "P3m1", "property": "lattice thermal conductivity", "of": {"temperature_K": 300}, "method": {"name": "harmonic phonons by finite displacements in r²SCAN+rVV10", "program": "Our DFT code for the forces and phonopy 4.13 for the interpolation, with our own scripts for the force constants and sums", "known_error": "In our tests of r²SCAN, 11 of 136 crystals with a measured structure had an imaginary mode, and in 7 crystals whose lowest mode was at 20i to 73i cm⁻¹, VASP's lay within 9 cm⁻¹ of it."}, "notes": ["The electrons are smeared by 0.15 eV, which weakens any anomaly that comes from the Fermi surface.", "The k-points can move a metal's low modes far: in our tests a denser mesh raised one by half in one metal, and made a large imaginary one real in another.", "The remaining notes are on the crystal's structure and ground state.", "Without a U, r²SCAN+rVV10 can turn an insulating sulfide or selenide with moments into a metal, as r²SCAN did GaV₄S₈ in our tests, though most such metals had no gap in HSE06 either.", "r²SCAN+rVV10 can give a metal moments that are too large, or that the real one lacks, and can choose the wrong order."], "caution": "Some of these results are doubtful; see the notes after them.", "values": {"conductivity_W_per_m_K": null}, "structure": {"cell": {"a": 3.299, "c": 19.284}, "sites": [["Cr", "1a", 0, 0, 0], ["V", "1a", 0, 0, 0.3472], ["V", "1b", "1/3", "2/3", 0.6808], ["Se", "1a", 0, 0, 0.5985], ["Se", "1a", 0, 0, 0.7633], ["Se", "1b", "1/3", "2/3", 0.2647], ["Se", "1b", "1/3", "2/3", 0.4296], ["S", "1b", "1/3", "2/3", 0.0736], ["S", "1b", "1/3", "2/3", 0.9262]], "relaxed_in": "r²SCAN+rVV10", "starting_structure": "a calculated one from the Alexandria database"}, "ground_state": {"method": "r²SCAN+rVV10", "program": "our DFT code", "energy_above_hull_meV_per_atom": 133, "magnetic_order": "ferrimagnetic", "kind_of_order_is_decided_in_this_method": false}, "notes_on_the_results": {"notes": ["No conductivity was calculated, since the Boltzmann equation needs every phonon to be real.", "There are imaginary modes at 4 of the 4 wavevectors that were calculated. The lowest calculated mode is 45i cm⁻¹ at L. It has 64% of its kinetic energy on Cr and 36% on S. Cr moves furthest. So in r²SCAN the crystal would distort at 0 K, but that functional can invent such a mode in a magnetic metal. In our test it gave a stable ferromagnet (hcp Co) a mode of about 250i cm⁻¹ in two codes, where PBEsol has a real one at 266 cm⁻¹.", "The remaining notes are on the crystal's structure and ground state.", "The magnetic order is undecided, since the lowest states are too close to rank with confidence.", "The Cr and V ions lie on a symmetry axis and, by a rough count from the net moment, may have their d level partly filled, and no run started from a Jahn–Teller distortion that alternates from ion to ion. So r²SCAN+rVV10 could have missed a gap that needs such a distortion, or an order of the orbitals or charges."]}, "run_times": {"this_property": ["Our DFT code, r²SCAN+rVV10 single point, 64 runs (spin-polarised): from 53 s (9 atoms, 648 k-points) to 6.1 min (18 atoms, 324 k-points) on 16 vCPUs, summing to 2.9 h.", "phonopy, phonon spectrum and thermal properties from given force constants (9 atoms): 2 s on 4 vCPUs (Intel Xeon).", "phonopy, phonon density of states from given force constants (9 atoms): 2 s on 4 vCPUs (Intel Xeon).", "Together these used 47 vCPU-hours."]}}